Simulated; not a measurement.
{"formula": "BaCa2Zn2", "space_group": "Cmmm", "property": "electric field gradients and quadrupole couplings", "method": {"name": "r²SCAN", "program": "dft", "known_error": "In our tests on 74 crystals, 83 quadrupole couplings of various elements lay typically 10% from the measured ones, and within 25% four times in five, though small ones can be far off."}, "notes": ["The gradients are for atoms at rest. Vzz is the tensor's principal value of largest size. A coupling is the size of eQVzz/h, for the isotope's tabulated quadrupole moment Q (Stone, IAEA, INDC(NDS)-0833, 2021)."], "caution": "Some of these results are doubtful; see the notes after them.", "structure": {"cell": {"a": 4.487, "b": 16.799, "c": 4.446}, "sites": [["Ba", "2a", 0, 0, 0], ["Ca", "4j", 0, 0.339, 0.5], ["Zn", "4i", 0, 0.2103, 0]], "relaxed_in": "r²SCAN", "starting_structure": "a calculated one from the Alexandria database"}, "values": {"sites": {"Ba": {"Vzz_1e21_V_per_m2": -4.48, "asymmetry": 0.15, "isotope": "137Ba", "quadrupole_coupling_size_MHz": 25.6, "highest_NQR_line_MHz": 12.8}, "Ca": {"Vzz_1e21_V_per_m2": 1.46, "asymmetry": 0.06, "isotope": "43Ca", "quadrupole_coupling_size_MHz": 1.44, "highest_NQR_line_MHz": 0.309}, "Zn": {"Vzz_1e21_V_per_m2": -3.73, "asymmetry": 0.21, "Vzz_axis": "along a", "isotope": "67Zn", "quadrupole_coupling_size_MHz": 11.0, "highest_NQR_line_MHz": 3.28}}}, "ground_state": {"method": "r²SCAN", "program": "dft", "energy_above_hull_meV_per_atom": 22, "magnetic_order": "none"}, "notes_on_the_results": {"notes": ["At Zn, a coarser mesh of k-points changes the gradient by 6%.", "At Ba and Ca, a coarser mesh of k-points may change the gradient by up to a quarter, or by 0.04 × 10²¹ V/m² where it is small."]}, "run_times": {"this_property": ["r²SCAN single point with electric field gradients (5 atoms, 2,400 k-points): 15 s on 16 vCPUs (AMD EPYC).", "r²SCAN single point with electric field gradients (5 atoms, 1,050 k-points): 20 s on 4 vCPUs (AMD EPYC).", "Together these used 5.3 vCPU-minutes."]}}